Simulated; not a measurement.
{"formula": "GeAs2O7", "space_group": "P-1", "property": "Seebeck coefficient against doping and temperature", "of": {"carriers": "electrons"}, "method": {"name": "Boltzmann equation at a constant relaxation time, on r²SCAN's bands with spin–orbit coupling", "program": "The DFT code and BoltzTraP2 26.3.1", "known_error": "In our only tests with gaps over 1 eV in r²SCAN, on three oxides and TiCoSb, whose gaps reach 2.2 eV, it fell short of all 14 measured coefficients, typically by a third."}, "notes": ["BoltzTraP2 interpolated the bands from 234 k-points that symmetry leaves distinct, and misses further points near the edges by about 1 meV.", "Each mass is that of one parabolic band with as many electrons and the same conductivity or Seebeck coefficient.", "The values without an axis are for grains of all orientations side by side. In so low a symmetry the axes are the conductivity's principal ones, which are found anew at each doping and temperature.", "While one sign of carrier conducts, the coefficient depends on how the relaxation time changes with energy, and not on its length. The second set of values has scattering in proportion to the density of states, which in doped crystals missed measurements by more, nearly always falling short, and sometimes had the wrong sign.", "The highest power factor is sought among the dopings of 10¹⁷ to 10²¹ per cm³ that give the coefficient the carriers' own sign, and leave the Fermi level within 0.5 eV of the gap.", "Doping only moves the Fermi level in the static crystal's bands, which is crude at 10²¹ per cm³. Phonon drag and polarons are left out, and whether the crystal can be so doped or so heated isn't calculated.", "The remaining notes are on the crystal's structure and ground state.", "The gap in r²SCAN is typically 20 to 30% too narrow, by our tests."], "caution": "Some of these results are doubtful; see the notes after them.", "structure": {"cell": {"a": 4.831, "b": 7.012, "c": 7.926, "alpha": 90.84, "beta": 92.68, "gamma": 104.26}, "sites": [["Ge", "1a", 0, 0, 0], ["Ge", "1h", 0.5, 0.5, 0.5], ["As", "2i", 0.0267, 0.6346, 0.2589], ["As", "2i", 0.3987, 0.7642, 0.8084], ["O", "2i", 0.1426, 0.8384, 0.1498], ["O", "2i", 0.1501, 0.3387, 0.5699], ["O", "2i", 0.1949, 0.5398, 0.8786], ["O", "2i", 0.2091, 0.9326, 0.822], ["O", "2i", 0.311, 0.2088, 0.0619], ["O", "2i", 0.3205, 0.5535, 0.2997], ["O", "2i", 0.4425, 0.7309, 0.6022]], "relaxed_in": "r²SCAN", "starting_structure": "a guess, made by putting other elements into another crystal's structure, and relaxing or resizing it with learned potentials"}, "values": {"net_doping_per_cm3": [1e+18, 1e+19, 1e+20, 1e+21], "seebeck_coefficient_microvolt_per_K": {"300 K": [-390, -201, -62, null], "600 K": [-481, -286, -115, null], "900 K": [-535, -338, -156, null]}, "seebeck_coefficient_with_scattering_by_density_of_states_microvolt_per_K": {"300 K": [-340, -158, -39, null], "600 K": [-431, -238, -78, null], "900 K": [-483, -287, -112, null]}, "seebeck_coefficient_by_axis_microvolt_per_K": {"best conducting": {"300 K": [-390, -201, -62, null], "600 K": [-481, -286, -115, null], "900 K": [-534, -338, -156, null]}, "second": {"300 K": [-390, -201, -62, null], "600 K": [-481, -286, -115, null], "900 K": [-535, -338, -157, null]}, "third": {"300 K": [-390, -201, -62, null], "600 K": [-481, -286, -115, null], "900 K": [-535, -338, -156, null]}}, "conductivity_over_relaxation_time_1e18_per_ohm_m_s": {"300 K": [0.062, 0.61, 5.8, null], "600 K": [0.06, 0.59, 5.7, null], "900 K": [0.057, 0.57, 5.5, null]}, "conductivity_over_relaxation_time_by_axis_1e18_per_ohm_m_s": {"best conducting": {"300 K": [0.065, 0.65, 6.2, null], "600 K": [0.063, 0.63, 6.0, null], "900 K": [0.061, 0.61, 5.9, null]}, "second": {"300 K": [0.062, 0.62, 5.8, null], "600 K": [0.06, 0.6, 5.7, null], "900 K": [0.058, 0.58, 5.6, null]}, "third": {"300 K": [0.057, 0.57, 5.4, null], "600 K": [0.055, 0.55, 5.3, null], "900 K": [0.053, 0.53, 5.1, null]}}, "fermi_level_above_the_conduction_band_bottom_eV": {"300 K": [-0.05, 0.02, 0.17, null], "600 K": [-0.16, -0.03, 0.15, null], "900 K": [-0.29, -0.1, 0.13, null]}, "conductivity_mass_in_electron_masses": {"300 K": [0.46, 0.46, 0.49, null], "600 K": [0.47, 0.48, 0.5, null], "900 K": [0.49, 0.49, 0.51, null]}, "seebeck_mass_in_electron_masses": {"300 K": [0.45, 0.45, 0.46, null], "600 K": [0.45, 0.45, 0.46, null], "900 K": [0.46, 0.46, 0.47, null]}, "highest_power_factor_over_relaxation_time_1e10_W_per_m_K2_s": {"300 K": 2.8, "600 K": 7.6, "900 K": 14}, "doping_at_that_power_factor_per_cm3": {"300 K": 3e+19, "600 K": 7e+19, "900 K": 1e+20}, "seebeck_coefficient_at_that_power_factor_microvolt_per_K": {"300 K": -130, "600 K": -134, "900 K": -136}, "gap_of_these_bands_eV": 3.49}, "ground_state": {"method": "r²SCAN", "program": "dft", "energy_above_hull_meV_per_atom": 0, "magnetic_order": "none"}, "notes_on_the_results": {"notes": ["The bands have a gap of 3.49 eV, against a gap of 3.49 eV without spin–orbit coupling.", "Within 0.3 eV of their bottom, the conduction bands have minima at Γ (one valley).", "A null Seebeck coefficient at one doping is where the Fermi level would lie over 0.5 eV beyond the gap, which wasn't calculated."]}, "run_times": {"this_property": ["r²SCAN+SOC single point with band energies, 3 runs (20 atoms, 40 k-points): from 31 s (bands at 62 k-points) to 49 s (bands at 130 k-points) on 16 vCPUs (AMD EPYC), summing to 2.0 min.", "BoltzTraP2, band interpolation and Boltzmann transport (20 atoms, 14 bands, 234 irreducible k-points): 7 s on 4 vCPUs (Intel Xeon).", "BoltzTraP2, band interpolation and search for valleys (20 atoms, 14 bands, 234 irreducible k-points): 3 s on 4 vCPUs (Intel Xeon).", "Together these used 32 vCPU-minutes."]}}